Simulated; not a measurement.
{"formula": "La2Mn2C3", "space_group": "C2/m", "property": "plasma frequency and Fermi velocity", "method": {"name": "r²SCAN", "program": "The DFT code and BoltzTraP2 26.3.1", "known_error": "In our tests on 28 metals, its plasma frequencies missed the measured ones by 13% in the median and were mostly too high, most of all in the magnets Fe and FeSn, at 1.7 and 2.6 times the measured."}, "notes": ["BoltzTraP2 interpolated the bands from 531 irreducible k-points. The sums over the Fermi surface are at 300 K, without spin–orbit coupling. The plasma frequency is Drude's, unscreened. All electrons are taken to have one mean free path λ, which isn't calculated. Correlations that make electrons heavier are left out.", "These are the figures of the magnetic order that is given, and can change much with that order.", "The remaining notes are on the crystal's structure and ground state.", "r²SCAN can give a metal moments that are too large, or that the real one lacks, and can choose the wrong order."], "structure": {"cell": {"a": 10.443, "b": 3.574, "c": 5.852, "beta": 104.26}, "sites": [["La", "4i", 0.3998, 0, 0.6851], ["Mn", "4i", 0.1599, 0, 0.9067], ["C", "2a", 0, 0, 0], ["C", "4i", 0.3004, 0, 0.2037]], "relaxed_in": "r²SCAN", "starting_structure": "a calculated one from the Alexandria database"}, "values": {"plasma_frequency_eV": 2.65, "rms_fermi_velocity_1e5_m_per_s": 2.96, "resistivity_times_mean_free_path_1e-16_ohm_m2": 21.5, "lowest_plasma_frequency_eV": 2.0, "highest_plasma_frequency_eV": 3.59, "resistivity_times_mean_free_path_along_best_axis_1e-16_ohm_m2": 12.2, "resistivity_times_mean_free_path_along_worst_axis_1e-16_ohm_m2": 35.2}, "ground_state": {"method": "r²SCAN", "program": "dft", "energy_above_hull_meV_per_atom": 84, "magnetic_order": "antiferromagnetic"}, "notes_on_the_results": {"notes": ["The plasma frequency is 3.59 eV along b, 2.04 at 13° from the normal to the bc plane and 2.00 at 13° from c, with a root mean square of 2.65. On their own k-mesh, these sums have 0.46 states per eV and atom at the Fermi level.", "The resistivity times λ is 12.2 × 10⁻¹⁶ Ω m² along b, 33.7 at 21° from [101] and 35.2 at 11° from [10−1], with a harmonic mean of 21.5."]}, "run_times": {"this_property": ["r²SCAN single point with band energies, 3 runs (7 atoms, 900 k-points, spin-polarised): from 41 s (bands at 218 k-points) to 48 s (bands at 531 k-points) on 16 vCPUs (Intel Xeon), summing to 2.2 min.", "BoltzTraP2, band interpolation and Boltzmann transport, 2 runs (7 atoms, 6 bands): 4 s (218 irreducible k-points) and 4 s (531 irreducible k-points) on 4 vCPUs (Intel Xeon).", "Together these used 37 vCPU-minutes."]}}